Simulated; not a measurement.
{"formula": "Ag2InGaSe4", "space_group": "I-4", "property": "point defect", "of": {"defect": "Ga vacancy"}, "method": {"name": "r²SCAN+rVV10 supercell at one k-point, searched from several starting structures in PBEsol, corrected for its size, and set against HSE06's band edges", "program": "VASP 6.6.1, with our DFT code for the band edges and the permittivity, and pydefect 0.10.1 for the correction"}, "notes": ["Charges from +3 to −3 were calculated, in a supercell of 48 atoms whose images lie 11.1 Å apart. There, at one mean-value k-point, away from Γ, VASP relaxed 41 defect structures with PBEsol, and then, with r²SCAN+rVV10, the best at each charge that the defect held. A relaxation stops, often at its first step in the second functional, once it is predicted to gain under 4 meV more in the first or 8 meV in the second, and that gain is counted. One that runs out of steps may have up to 50 meV left. The size correction (after Kumagai and Oba) uses a static permittivity of 10.7 to 11.0 by axis.", "Each charge's spin was chosen at a k-point that splits degenerate levels, and in PBEsol unless another came close there, so a higher one may be the true one.", "The remaining notes are on the crystal's structure and ground state.", "r²SCAN+rVV10 puts Cu's and Ag's filled d levels too high, so such a compound's gap is typically 0.6 to 1.1 eV too narrow, and can close."], "caution": "Some of these results are doubtful; see the notes after them.", "values": {"stable_charges": null, "transition_levels": null, "formation_energy_with_fermi_level_at_valence_band_top_eV": null, "formation_energy_with_fermi_level_in_mid_gap_eV": null}, "structure": {"cell": {"a": 6.048, "c": 11.377}, "sites": [["Ag", "2a", 0, 0, 0], ["Ag", "2c", 0, 0.5, 0.25], ["In", "2b", 0, 0, 0.5], ["Ga", "2d", 0, 0.5, 0.75], ["Se", "8g", 0.2316, 0.2643, 0.6312]], "relaxed_in": "r²SCAN+rVV10", "starting_structure": "a calculated one from the Materials Project"}, "ground_state": {"method": "r²SCAN+rVV10", "program": "our DFT code", "energy_above_hull_meV_per_atom": 1, "magnetic_order": "none"}, "notes_on_the_results": {"notes": ["The band edges are HSE06's, by our DFT code, 1.2 eV apart. Aligned by the mean electrostatic potential, HSE06's valence-band top lies 0.35 eV below r²SCAN+rVV10's, and its conduction-band bottom 0.25 eV above r²SCAN+rVV10's, whose gap is 0.58 eV with the supercell's settings. Unless it is said below, a deep level stays put while those edges move, so its depth changes by that edge's shift.", "The defect's levels aren't settled, since at a charge of +1 the whole cell rearranged. Started from the same rearrangement, the perfect supercell gains nothing that matters in PBEsol, so the rearrangement is the defect's own, and reaches too far for this cell.", "The study goes on without counting those runs of the defect, so none of the numbers below is settled. As the Fermi level rises through the gap, the defect's charge goes from 0 to −1, then −2. (0/−1) lies 0.46 eV above the valence-band top and 0.72 eV below the conduction-band bottom. (−1/−2) lies 0.81 eV above the valence-band top and 0.37 eV below the conduction-band bottom.", "At a charge of −2, with one unpaired electron and 34% of the atoms' spin on two Se, its 4 nearest Se (at first 2.41 Å away) move about 0.25 Å inwards. At a charge of −1, with two unpaired electrons and 40% of the atoms' spin on four Se, its 4 nearest Se (at first 2.41 Å away) move about 0.2 Å inwards. At a charge of 0, with one unpaired electron and 50% of the atoms' spin on two Se and one Ag, its 4 nearest Se (at first 2.41 Å away) move by 0.2 to 0.6 Å inwards, and two Se have formed a bond of 2.43 Å.", "Formation energy, not settled: 1.84 eV with the Fermi level in mid-gap (1.97 eV at the valence-band top and 0.87 eV at the conduction-band bottom), under the conditions of growth that favour the defect most, with a chemical potential, counted from the element at 0 K, of −1.80 eV for Ga, in equilibrium with solid AgGaSe₂ from the Materials Project and solid AgSe₂ (structure by analogy). Under the conditions that favour it least, it costs 0.91 eV more.", "At a charge of 0 the defect can capture an electron from the conduction-band bottom, which frees 0.72 eV. Its luminescence isn't settled, since its levels aren't, so these numbers are only for information. The atoms then move, by 16.5 amu^½ Å in mass-weighted distance, and give 1.54 eV to phonons, which is more than that, so it gives off no light. Of that relaxation, 0.06 eV is the correction for the cell's size, mostly for the ions' polarisation beyond it. The motion and its forces are only those within the cell. By the forces that set off that motion, the phonons' mean energy is 16 meV, and so the Huang–Rhys factor is 99. The two states' parabolas cross 0.11 eV up, which is the classical barrier to capture without light. Any error in HSE06's gap passes into these energies.", "At a charge of +1 at least one starting structure didn't settle, or rearranged the whole cell, and is left out. At a charge of −1 or above, the vacancy's holes can bond the anions around it in many ways. So further starting structures brought those anions together, or moved one towards the empty site. The most promising new structures, if any, were also relaxed in r²SCAN+rVV10, and count where it finds them clearly lower. A still lower one isn't ruled out.", "These further numbers aren't settled. Another state at a charge of +1 isn't counted, since the whole cell rearranged. If it is counted, then by r²SCAN+rVV10's own states, at +3, +2, +1, 0, −1, −2 and −3, the uncounted state at a charge of +1 misses being stable by 0.25 eV. At a charge of −2 the search for a trapped hole found one that is bound by 1.14 eV, but only 20% of it lies on its leading atom."], "on_the_method": {"known_error": "This sort of defect wasn't checked systematically, but donors' levels deeper than 0.1 eV were 0.4 eV from measured ones on average, and anion vacancies' 0.6 eV; formation energies were 0.5 eV off for Schottky and Frenkel pairs, nearly all in halides, and a like calculation of neutral oxygen vacancies was 0.8 eV off."}}, "run_times": {"this_property": ["Our DFT code, r²SCAN single point, 2 runs (8 atoms): 7 s (4×4×4 k-mesh) and 19 s (200 k-points) on 4 vCPUs (AMD EPYC).", "Our DFT code, r²SCAN single point with band energies, 2 runs (8 atoms, 5×5×5 k-mesh): 12 s (bands at 3 k-points) and 23 s (bands at 97 k-points) on 4 vCPUs (AMD EPYC).", "Our DFT code, HSE06 single point (8 atoms, 75 k-points): 30 s on 16 vCPUs (AMD EPYC).", "Our DFT code, r²SCAN single point with band energies (8 atoms, 5×5×5 k-mesh, bands at 4 k-points): 10 s on 4 vCPUs (AMD EPYC).", "Our DFT code, r²SCAN DFPT Γ-point phonons, permittivity and Born charges with their ground state (8 atoms, 200 k-points, further k-points of its own for the field's response): 5.1 min on 4 vCPUs (Intel Xeon 6975P-C).", "pydefect, finite-size charge corrections, 55 runs: 2 to 5 s each on 4 vCPUs, summing to 2.6 min.", "Its runs, timed or not, include those on the perfect crystal, and any on an element, but not those behind its hull of competing phases."]}}